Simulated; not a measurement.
{"formula": "CaGa4S7", "space_group": "Pmn2_1", "property": "band gap under pressure", "method": {"name": "r²SCAN, from cells of slightly less and more volume with the shape and atoms relaxed, at 0 K", "program": "dft", "known_error": "In our tests of r²SCAN on nine mostly stiff crystals without moments, the gap's dE/d ln V was on average 1.0 eV from the measured one and its dE/dP 7 meV per GPa, though a soft crystal's error per GPa can be many times that."}, "notes": ["The remaining notes are on the crystal's structure and ground state.", "The gap in r²SCAN is typically 20 to 30% too narrow, by our tests."], "caution": "Some of these results are doubtful; see the notes after them.", "structure": {"cell": {"a": 15.045, "b": 6.263, "c": 6.08}, "sites": [["Ca", "2a", 0, 0.0804, 0], ["Ga", "4b", 0.1208, 0.6514, 0.2266], ["Ga", "4b", 0.2508, 0.1665, 0.2379], ["S", "2a", 0, 0.8195, 0.3668], ["S", "4b", 0.1167, 0.3032, 0.3202], ["S", "4b", 0.1158, 0.7248, -0.1399], ["S", "4b", 0.2511, 0.187, -0.1459]], "relaxed_in": "r²SCAN", "starting_structure": "a guess, made by putting other elements into a known structure and scaling its cell"}, "values": {"gap_slope_with_pressure_meV_per_GPa": null, "gap_slope_with_log_volume_eV": null, "least_direct_gap_slope_with_log_volume_eV": null, "hydrostatic_bulk_modulus_GPa": 23.0}, "ground_state": {"method": "r²SCAN", "program": "dft", "energy_above_hull_meV_per_atom": 50, "band_gap_eV": 3.18, "magnetic_order": "none"}, "notes_on_the_results": {"notes": ["With 2% less and more volume (steps of 0.02 in ln V), and the shape and atoms relaxed, the pressure changes by +0.48 and −0.44 GPa, which is a bulk modulus of 23.0 GPa. Each 1% of volume changes a by 0.32%, b by 0.30% and c by 0.38%.", "The r²SCAN gap changes by −32 meV when squeezed and by +11 meV when stretched. Those make no single slope. The squeezed side alone gives a dE/d ln V of 1.59 eV and the stretched side 0.57, and neither counts as a result.", "The least direct gap changes by −26 meV when squeezed and by +7 meV when stretched. Those make no single slope. The squeezed side alone gives a dE/d ln V of 1.31 eV and the stretched side 0.33, and neither counts as a result.", "The remaining notes are on the crystal's structure and ground state.", "The crystal's relaxation moved far from the starting structure."]}, "run_times": {"this_property": ["r²SCAN relaxation in a fixed cell, 6 runs (24 atoms, 72 k-points): from 35 s (3 steps) to 67 s (1 step) on 16 vCPUs (Intel Xeon), summing to 5.3 min.", "r²SCAN single point with band energies, 3 runs (24 atoms, 18 k-points): from 14 s (bands at 26 k-points) to 16 s (bands at 27 k-points) on 16 vCPUs (Intel Xeon), summing to 45 s.", "Together these used 97 vCPU-minutes."]}}